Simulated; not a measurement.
{"material": "amorphous Ag₂₄Se₇₆", "family": "infrared chalcogenide glasses", "design": {"base": "Se", "second": "Ag", "second_percent": 24, "third": null, "third_percent": 0, "fourth": null, "fourth_percent": 0}, "nominal_atomic_percent": {"Ag": 24.0, "Se": 76.0}, "method": "One cell of this glass, which learned potentials quenched from the melt and DFT then relaxed. One cell's values scatter about the glass's. The melts were cooled under a load, which was chosen to bring six trial glasses near their measured densities. So fast a quench leaves more disorder than a real glass has, and the composition may really crystallise or unmix. VASP then calculated the cells in r²SCAN+rVV10 at one k-point, without spin. A learned potential proposes how the ions follow a strain or a field, and directions in which it slides are pinned. That can leave one cell's modulus a fifth too high. The moduli are Voigt's averages, an upper bound. Neighbours are counted within 0.4 Å of the sum of their covalent radii but not across four-membered rings, and their means are over the atoms. The mean bond length averages each kind of bond's median. The formation energy is from the elements' crystals and molecules, with no correction. The electrons' responses are plain r²SCAN's. The spectrum is of independent electrons on a finer mesh, with the empty bands raised by HSE06's shift. Tauc's line is fitted where α is 100,000 to 400,000 per cm. The index is at 1550 nm, from that spectrum alone. The index leaves out the defects' absorption, below the Tauc gap or under 0.25 eV in r²SCAN. A nearly gapless cell's index can be a fifth from the others'.", "check_against_measurements": {"summary": "Against measurements on chalcogenide films and glasses, this method's mean error, and its root-mean-square error in a change, were: density 3% low and 4% (32 cases, and 1 with no value); Young's modulus 14% low and 20% (32 cases); index 7% high and 11% (18 cases); dielectric constant κ 4% high and 24% (8 cases, and 2 with no value); Tauc gap 22% low and 29% (27 cases). Over amorphous materials of all sorts, they were 1% high and 2% for 50 bond lengths, and 1% high and 13% for 53 coordination numbers. Between like materials the Tauc gap did no better than predicting no change. There were too few cases to judge dielectric constant κ. No formation energy or thermal conductivity was compared.", "properties": {"density": {"bar": "met", "least_change_taken_as_resolved": "10%"}, "Young's modulus": {"bar": "missed, with an error in a change of 20%, against a bar of 13% and 44% for predicting no change", "least_change_taken_as_resolved": "22%"}, "refractive index": {"bar": "missed, with an error in a change of 11%, against a bar of 3.5% and 22% for predicting no change", "least_change_taken_as_resolved": "13%"}, "mean bond length": {"bar": "missed, with an error in a change of 2.7% among films, against a bar of 2% and 22% for predicting no change", "least_change_taken_as_resolved": "4%"}, "mean coordination number": {"bar": "missed, with an error in a change of 13% (15% among films), against a bar of 10% and 69% for predicting no change", "least_change_taken_as_resolved": "17%"}}, "failed": {"Tauc gap, between like materials": "an error in a change of 29%, against a bar of 9% and 24% for predicting no change"}}, "atoms_in_the_cell": {"Ag": 24, "Se": 76}, "density_g_per_cm3": 5.603, "mean_coordination": 3.4, "mean_bond_length_angstrom": 2.598, "formation_energy_ev_per_atom": 0.061, "failures": ["It gave no elastic constants. The learned potential, which proposes the ions' moves, kept sliding into other minima."], "structure_from_the_learned_potential": {"cubic_cell_side_angstrom": 13.604, "positions_angstrom": {"Ag": [[7.247, 4.447, 12.222], [10.659, 5.894, 6.534], [12.351, 9.162, 9.668], [1.791, 12.535, 8.996], [2.282, 4.486, 1.044], [4.079, 7.661, 6.421], [0.324, 4.704, 9.77], [7.252, 10.447, 2.555], [7.014, 8.156, 7.371], [7.388, 11.116, 11.014], [8.095, 13.598, 5.275], [5.088, 12.484, 13.051], [6.997, 0.526, 0.881], [10.142, 7.251, 9.202], [5.31, 7.275, 0.193], [6.211, 1.594, 12.001], [2.15, 2.773, 11.076], [2.657, 12.527, 2.505], [11.524, 7.448, 12.094], [10.861, 0.007, 5.746], [11.74, 3.458, 2.171], [12.9, 12.278, 4.295], [8.121, 2.752, 2.406], [9.648, 13.109, 13.595]], "Se": [[4.376, 10.927, 6.176], [11.509, 11.543, 10.032], [12.278, 13.146, 0.421], [10.039, 10.917, 7.903], [0.684, 4.366, 12.631], [2.125, 3.251, 8.446], [4.559, 4.346, 11.248], [8.737, 5.684, 4.0], [0.237, 7.662, 11.089], [7.619, 2.69, 5.078], [9.511, 8.694, 13.108], [3.347, 1.913, 0.917], [0.673, 2.026, 2.741], [13.388, 12.291, 12.099], [13.003, 8.063, 3.566], [9.18, 0.29, 2.64], [12.14, 7.947, 7.281], [2.177, 10.288, 4.226], [6.177, 12.174, 4.387], [1.328, 0.369, 4.32], [10.229, 3.546, 7.683], [3.156, 13.025, 6.581], [6.244, 7.213, 9.902], [8.67, 1.987, 12.554], [1.094, 9.262, 12.577], [1.126, 0.816, 0.767], [13.415, 11.996, 7.312], [9.937, 11.202, 11.749], [9.915, 10.89, 2.438], [11.468, 0.881, 2.925], [4.73, 1.145, 6.393], [0.259, 10.117, 2.774], [13.602, 6.658, 1.642], [10.941, 8.877, 1.345], [3.814, 4.854, 8.708], [3.422, 8.419, 3.628], [9.365, 7.861, 4.701], [5.683, 1.082, 9.399], [3.399, 10.819, 0.701], [0.531, 0.633, 10.668], [6.057, 6.177, 6.012], [3.781, 11.582, 10.411], [1.635, 6.168, 5.897], [5.144, 0.036, 2.872], [8.177, 2.312, 8.824], [8.013, 5.734, 10.042], [10.663, 10.91, 4.646], [6.299, 8.682, 11.761], [7.269, 8.907, 4.755], [4.867, 9.381, 1.818], [12.264, 3.2, 13.126], [0.562, 6.835, 7.892], [9.235, 1.032, 10.416], [6.121, 3.541, 0.905], [8.571, 9.413, 8.983], [0.489, 4.235, 5.18], [3.863, 9.385, 9.635], [1.778, 7.82, 0.712], [2.772, 9.555, 7.526], [10.746, 4.849, 12.303], [8.924, 12.975, 7.711], [7.336, 11.514, 0.145], [3.748, 0.989, 12.378], [5.534, 5.453, 2.268], [3.438, 5.947, 12.497], [8.082, 6.597, 0.298], [12.121, 5.103, 4.22], [11.347, 4.964, 10.019], [5.61, 4.197, 7.268], [9.537, 5.393, 1.798], [4.516, 2.006, 4.221], [5.918, 12.371, 9.257], [13.211, 0.738, 7.074], [12.476, 1.488, 9.214], [3.464, 4.996, 3.222], [9.948, 2.572, 5.536]]}}, "structure_relaxed_by_dft": {"cubic_cell_side_angstrom": 13.655, "positions_angstrom": {"Ag": [[7.974, 4.533, 11.876], [9.096, 6.213, 7.23], [13.011, 9.559, 9.185], [1.905, 12.559, 9.263], [1.853, 4.535, 1.448], [3.811, 7.763, 6.468], [0.768, 5.33, 10.768], [7.334, 10.282, 2.474], [6.889, 8.262, 7.373], [7.659, 10.973, 11.041], [7.936, 13.368, 5.376], [5.434, 12.956, 13.607], [8.039, 0.333, 0.357], [10.136, 8.31, 8.88], [4.859, 7.254, 0.053], [6.385, 2.059, 12.433], [3.144, 2.527, 10.589], [2.713, 12.49, 2.61], [11.454, 8.027, 11.49], [11.309, 0.553, 5.519], [11.529, 3.166, 1.975], [12.675, 12.099, 4.206], [7.424, 2.112, 2.626], [10.024, 12.015, 13.505]], "Se": [[4.074, 10.952, 6.398], [11.874, 11.741, 10.077], [12.309, 13.078, 0.141], [10.127, 11.178, 7.672], [0.801, 3.797, 12.913], [1.85, 3.875, 8.797], [5.326, 4.284, 11.08], [8.383, 5.383, 3.817], [0.384, 7.987, 10.968], [7.814, 2.501, 5.336], [9.262, 8.135, 13.198], [3.472, 2.259, 1.263], [0.373, 1.698, 2.814], [13.536, 12.391, 11.969], [12.974, 8.273, 3.32], [8.877, 13.581, 2.839], [12.028, 8.389, 7.09], [2.113, 10.388, 4.207], [6.032, 11.979, 4.323], [0.999, 0.097, 4.432], [10.35, 3.761, 7.934], [3.227, 13.154, 6.947], [6.388, 7.182, 9.799], [9.041, 2.098, 12.458], [1.314, 9.317, 12.707], [1.499, 0.768, 0.973], [13.622, 12.294, 7.471], [10.343, 10.503, 11.379], [9.953, 10.507, 2.314], [11.084, 0.73, 2.912], [5.259, 0.769, 6.723], [0.29, 10.229, 2.531], [0.059, 6.585, 1.633], [10.803, 8.352, 1.285], [3.47, 5.518, 8.4], [3.235, 8.428, 3.855], [9.306, 7.349, 4.797], [5.526, 1.048, 9.992], [3.777, 10.941, 0.761], [0.955, 0.929, 10.713], [5.901, 6.272, 6.003], [3.697, 11.434, 10.822], [1.021, 6.131, 5.83], [5.097, 0.069, 3.047], [8.462, 2.749, 8.964], [8.628, 6.385, 9.903], [10.623, 10.644, 4.55], [6.169, 8.616, 11.652], [7.445, 8.839, 4.812], [4.989, 9.268, 1.775], [12.192, 3.052, 13.067], [13.391, 6.527, 7.748], [9.318, 1.037, 10.299], [5.971, 3.615, 1.159], [8.129, 10.206, 8.519], [0.028, 4.282, 4.824], [3.914, 9.336, 9.76], [1.997, 7.679, 0.57], [2.539, 9.632, 7.806], [11.087, 5.104, 12.512], [9.553, 13.424, 7.353], [7.46, 11.418, 13.637], [3.917, 1.174, 12.853], [5.144, 5.521, 2.43], [3.699, 5.446, 12.292], [7.726, 6.286, 0.251], [12.03, 5.245, 3.425], [11.668, 5.347, 10.269], [5.174, 4.363, 7.185], [9.298, 5.13, 1.691], [4.689, 1.916, 4.818], [5.732, 12.409, 9.701], [13.574, 0.99, 7.178], [12.899, 1.763, 9.381], [3.251, 4.829, 3.549], [10.105, 2.923, 5.585]]}}, "run_times": ["melt and quench on the learned potential PET-MAD-S 1.6 (with VASP's single points, to correct its pressure), 6 runs (100 atoms): 3,984 to 4,059 s each on 4 vCPUs (AMD EPYC).", "r²SCAN+rVV10 relaxation in VASP, 6 runs (100 atoms): 1,457 to 2,211 s each on 16 vCPUs (AMD EPYC, Intel Xeon).", "a step, with no result, 4 runs: 94 to 142 s each on 16 vCPUs (AMD EPYC, Intel Xeon).", "r²SCAN+rVV10 elastic constants in VASP, 4 runs (100 atoms): 971 to 1,844 s each on 16 vCPUs (AMD EPYC, Intel Xeon).", "HSE06 levels in VASP, 4 runs (100 atoms): 186 to 367 s each on 16 vCPUs (AMD EPYC, Intel Xeon).", "r²SCAN optical spectrum in VASP, 4 runs (100 atoms): 434 to 795 s each on 16 vCPUs (AMD EPYC).", "r²SCAN+rVV10 elastic constants in VASP, with no result, 2 runs: 217 to 354 s each on 16 vCPUs (AMD EPYC, Intel Xeon)."]}